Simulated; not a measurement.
{"formula": "C33H20", "space_group": "I-4", "property": "Bader charges", "method": {"name": "r²SCAN+rVV10, with Bader's analysis of an all-electron density by linearised augmented plane waves (LAPW), on the structure that was relaxed by PAW", "program": "dft", "known_error": "We give no figure for the error by LAPW, which is used since the crystal has a C–C bond under 1.3 Å. How the electrons of a short C–C bond, triple or double, are divided between its two carbons is sensitive to the method and the basis, so those carbons' own charges are less sure than an element's mean."}, "notes": ["Sites are numbered by element in the order of the structure's list, and are given only where an element's atoms differ by 0.05 e or more.", "A Bader charge is not an oxidation state: in a salt it's usually smaller, and in an alloy it also counts how the atoms share the space.", "Our own script averages the atoms' charges, and gives any maximum of the density on a bond between two like atoms of a non-metal or metalloid to those atoms.", "The remaining notes are on the crystal's structure and ground state.", "In a crystal of molecules, the gap in r²SCAN+rVV10 was typically 35 to 45% narrower than by G₀W₀ in our tests."], "structure": {"cell": {"a": 12.632, "c": 6.984}, "sites": [["C", "2a", 0, 0, 0], ["C", "8g", 0.0146, 0.2081, 0.3969], ["C", "8g", 0.0315, 0.9067, 0.1306], ["C", "8g", 0.0361, 0.122, 0.2808], ["C", "8g", 0.0775, 0.7318, 0.3681], ["C", "8g", 0.0625, 0.3799, 0.9283], ["C", "8g", 0.0996, 0.6411, 0.481], ["C", "8g", 0.1241, 0.8485, 0.1064], ["C", "8g", 0.1473, 0.7628, 0.2233], ["H", "8g", -0.007, 0.364, 0.8465], ["H", "8g", 0.0688, 0.2292, 0.5112], ["H", "8g", 0.0762, 0.8927, 0.6932], ["H", "8g", 0.1298, 0.1808, 1.0024], ["H", "8g", 0.2202, 0.719, 0.2019]], "relaxed_in": "r²SCAN+rVV10", "starting_structure": "a measured one from the Crystallography Open Database"}, "values": {"mean_charges_e": {"C": -0.04, "H": 0.07}, "charges_of_unlike_sites_e": {"C1": 0.07, "C2": -0.01, "C3": -0.03, "C4": -0.02, "C5": 0.07, "C6": 0.0, "C7": -0.37, "C8": -0.02, "C9": -0.01, "H1": 0.19, "H2": 0.04, "H3": 0.04, "H4": 0.06, "H5": 0.04}, "mean_basin_volumes_Å3": {"C": 12.1, "H": 6.6}}, "ground_state": {"method": "r²SCAN+rVV10", "program": "dft", "energy_above_hull_meV_per_atom": 337, "magnetic_order": "none"}, "notes_on_the_results": {"notes": ["The basins leave out 5% of the cell, where the density is under 0.001 electrons per bohr³.", "The remaining notes are on the crystal's structure and ground state.", "Its volume ends 8% smaller than in the measured structure from which it began. The calculation leaves out thermal and zero-point expansion."]}, "run_times": {"this_property": ["r²SCAN+rVV10 all-electron LAPW single point with Bader charges (53 atoms, 81 k-points): 4.8 min on 16 vCPUs (Intel Xeon)."]}}